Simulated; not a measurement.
{"series": "A film of polar (Pca2₁) ZrO₂ (111), 6 cation planes thick, at the polar bulk's lattice, between Ru(0001) electrodes", "what_changes": "the amount of O at the top face", "about": "These values are gathered from the members' own records, and the series may have further members that aren't given here. A pair of members is compared in the methods that have both. The methods disagree on it if two put it in opposite orders, each by more than any stated margin, and it's otherwise too close to tell if one is within that margin. Signs are counted likewise. A percentage is null where the mean size is within the margin. Agreement between methods doesn't show that they're right.", "quantities": [{"quantity": "the electron barrier at the top electrode, with the polarisation pointing towards it, with HSE06's band edges, in eV", "methods_and_checks": ["Each is a shorted, periodic stack at 0 K, relaxed in r²SCAN+rVV10 in VASP from one domain, with interfaces that the learned potential PET-MAD proposed. The other methods are single points on that structure. The electrodes are strained onto the film, by amounts and in cells that can differ between members. An alloy is one ordered arrangement. A stack with an electrode of pure Fe, Co or Ni has collinear spin, and any other has no spin, even if it's magnetic. A barrier is the distance from the Fermi level to the film's band edge, extrapolated to its outermost cations along the straight line of the electrostatic potential at its middle's atoms, whose slope is the field. In a polar (001) fluorite that line is fitted with a tail from each face, which falls to 31% a plane, so its field is the one that the middle would have without the faces' distortions. The values with HSE06's edges are r²SCAN+rVV10's, moved by HSE06's shift of the edge in the film's bulk, so for one bulk their changes are r²SCAN+rVV10's own. These ideal interfaces miss our marks against measured ones, which are rough, oxidised and full of defects. Our 52 barriers with HSE06's edges are a mean of 0.6 eV (28%) off, counting three that we couldn't calculate as wholly wrong, and their changes between electrodes 0.47 eV (94%), with 71% of signs right. In GaN the Fermi level always came out too near the valence band, by up to 1.2 eV. In our own tests, HSE06 in the whole stack differed from its edges alone by a mean of 0.15 eV, and by up to 0.7 (25%). An electrode twice as thick moved two stacks' barriers by up to 0.07 eV (3%), and Quantum ESPRESSO matched VASP's PBEsol barriers to a mean of 0.01 eV (under 1%). Faces of nearly the same energy can have very different barriers, and the search can miss a lower one. Between HfO₂, Hf₀.₅Zr₀.₅O₂ and ZrO₂ on one electrode, beyond the usual shift between those films, 30% of the barriers differed by over 0.25 eV (14% of their mean), and the worst by 2.5 eV, which can reverse the change on switching. So such a difference may come from the face that was found, and not from the film or electrode."], "members": [{"member": "1 O removed for each outermost cation", "HSE06's edges on r²SCAN+rVV10's line-up": 1.6}, {"member": "1/2 O removed for each outermost cation", "HSE06's edges on r²SCAN+rVV10's line-up": 1.83}, {"member": "no change", "HSE06's edges on r²SCAN+rVV10's line-up": 2.27}, {"member": "1/2 O added for each outermost cation", "HSE06's edges on r²SCAN+rVV10's line-up": 2.63}, {"member": "1 O added for each outermost cation", "note": "The film is reconstructed at the face that the polarisation points away from, which can move a barrier by several tenths of an eV.", "HSE06's edges on r²SCAN+rVV10's line-up": 2.56}]}, {"quantity": "the electron barrier at the top electrode, with the polarisation pointing towards it, in eV", "methods_and_checks": ["Each is a shorted, periodic stack at 0 K, relaxed in r²SCAN+rVV10 in VASP from one domain, with interfaces that the learned potential PET-MAD proposed. The other methods are single points on that structure. The electrodes are strained onto the film, by amounts and in cells that can differ between members. An alloy is one ordered arrangement. A stack with an electrode of pure Fe, Co or Ni has collinear spin, and any other has no spin, even if it's magnetic. A barrier is the distance from the Fermi level to the film's band edge, extrapolated to its outermost cations along the straight line of the electrostatic potential at its middle's atoms, whose slope is the field. In a polar (001) fluorite that line is fitted with a tail from each face, which falls to 31% a plane, so its field is the one that the middle would have without the faces' distortions. These ideal interfaces miss our marks against measured ones, which are rough, oxidised and full of defects. Our 52 barriers with HSE06's edges are a mean of 0.6 eV (28%) off, counting three that we couldn't calculate as wholly wrong, and their changes between electrodes 0.47 eV (94%), with 71% of signs right. In GaN the Fermi level always came out too near the valence band, by up to 1.2 eV. In our own tests, HSE06 in the whole stack differed from its edges alone by a mean of 0.15 eV, and by up to 0.7 (25%). An electrode twice as thick moved two stacks' barriers by up to 0.07 eV (3%), and Quantum ESPRESSO matched VASP's PBEsol barriers to a mean of 0.01 eV (under 1%). Faces of nearly the same energy can have very different barriers, and the search can miss a lower one. Between HfO₂, Hf₀.₅Zr₀.₅O₂ and ZrO₂ on one electrode, beyond the usual shift between those films, 30% of the barriers differed by over 0.25 eV (14% of their mean), and the worst by 2.5 eV, which can reverse the change on switching. So such a difference may come from the face that was found, and not from the film or electrode."], "members": [{"member": "1 O removed for each outermost cation", "r²SCAN+rVV10": 1.19, "PBEsol": 1.01, "LDA": 0.97, "RPBE": 1.06, "TASK": 1.4}, {"member": "1/2 O removed for each outermost cation", "r²SCAN+rVV10": 1.42, "PBEsol": 1.2, "LDA": 1.15, "RPBE": 1.26, "TASK": 1.74}, {"member": "no change", "r²SCAN+rVV10": 1.86, "PBEsol": 1.58, "LDA": 1.53, "RPBE": 1.64, "TASK": 2.21}, {"member": "1/2 O added for each outermost cation", "r²SCAN+rVV10": 2.22, "PBEsol": 1.9, "LDA": 1.86, "RPBE": 1.97, "TASK": 2.62}, {"member": "1 O added for each outermost cation", "note": "The film is reconstructed at the face that the polarisation points away from, which can move a barrier by several tenths of an eV.", "r²SCAN+rVV10": 2.15, "PBEsol": 1.82, "LDA": 1.78, "RPBE": 1.9, "TASK": 2.59}], "agreement": {"all methods": {"on_each_member's_sign": {"agree": 5, "disagree": 0}, "on_each_pair's_order": {"agree": 9, "disagree": 0}}, "PBEsol against r²SCAN+rVV10": {"on_each_member's_sign": {"agree": 5, "disagree": 0}, "on_each_pair's_order": {"agree": 10, "disagree": 0}, "mean_difference": -0.266, "mean_absolute_difference_as_percent_of_the_mean_size": 15.0, "mean_absolute_difference_in_changes_between_members_as_percent_of_their_mean_size": 14.3}, "LDA against r²SCAN+rVV10": {"on_each_member's_sign": {"agree": 5, "disagree": 0}, "on_each_pair's_order": {"agree": 10, "disagree": 0}, "mean_difference": -0.31, "mean_absolute_difference_as_percent_of_the_mean_size": 17.5, "mean_absolute_difference_in_changes_between_members_as_percent_of_their_mean_size": 14.0}, "RPBE against r²SCAN+rVV10": {"on_each_member's_sign": {"agree": 5, "disagree": 0}, "on_each_pair's_order": {"agree": 10, "disagree": 0}, "mean_difference": -0.202, "mean_absolute_difference_as_percent_of_the_mean_size": 11.4, "mean_absolute_difference_in_changes_between_members_as_percent_of_their_mean_size": 11.8}, "TASK against r²SCAN+rVV10": {"on_each_member's_sign": {"agree": 5, "disagree": 0}, "on_each_pair's_order": {"agree": 9, "disagree": 0}, "mean_difference": 0.344, "mean_absolute_difference_as_percent_of_the_mean_size": 19.5, "mean_absolute_difference_in_changes_between_members_as_percent_of_their_mean_size": 19.4}}}, {"quantity": "the electron barrier at the top electrode, with the polarisation pointing away from it, with HSE06's band edges, in eV", "methods_and_checks": ["Each is a shorted, periodic stack at 0 K, relaxed in r²SCAN+rVV10 in VASP from one domain, with interfaces that the learned potential PET-MAD proposed. The other methods are single points on that structure. The electrodes are strained onto the film, by amounts and in cells that can differ between members. An alloy is one ordered arrangement. A stack with an electrode of pure Fe, Co or Ni has collinear spin, and any other has no spin, even if it's magnetic. A barrier is the distance from the Fermi level to the film's band edge, extrapolated to its outermost cations along the straight line of the electrostatic potential at its middle's atoms, whose slope is the field. In a polar (001) fluorite that line is fitted with a tail from each face, which falls to 31% a plane, so its field is the one that the middle would have without the faces' distortions. The values with HSE06's edges are r²SCAN+rVV10's, moved by HSE06's shift of the edge in the film's bulk, so for one bulk their changes are r²SCAN+rVV10's own. These ideal interfaces miss our marks against measured ones, which are rough, oxidised and full of defects. Our 52 barriers with HSE06's edges are a mean of 0.6 eV (28%) off, counting three that we couldn't calculate as wholly wrong, and their changes between electrodes 0.47 eV (94%), with 71% of signs right. In GaN the Fermi level always came out too near the valence band, by up to 1.2 eV. In our own tests, HSE06 in the whole stack differed from its edges alone by a mean of 0.15 eV, and by up to 0.7 (25%). An electrode twice as thick moved two stacks' barriers by up to 0.07 eV (3%), and Quantum ESPRESSO matched VASP's PBEsol barriers to a mean of 0.01 eV (under 1%). Faces of nearly the same energy can have very different barriers, and the search can miss a lower one. Between HfO₂, Hf₀.₅Zr₀.₅O₂ and ZrO₂ on one electrode, beyond the usual shift between those films, 30% of the barriers differed by over 0.25 eV (14% of their mean), and the worst by 2.5 eV, which can reverse the change on switching. So such a difference may come from the face that was found, and not from the film or electrode."], "members": [{"member": "1 O removed for each outermost cation", "HSE06's edges on r²SCAN+rVV10's line-up": 1.82}, {"member": "1/2 O removed for each outermost cation", "HSE06's edges on r²SCAN+rVV10's line-up": 1.84}, {"member": "no change", "HSE06's edges on r²SCAN+rVV10's line-up": 2.04}, {"member": "1/2 O added for each outermost cation", "HSE06's edges on r²SCAN+rVV10's line-up": 2.53}, {"member": "1 O added for each outermost cation", "note": "The film is reconstructed at the face that the polarisation points away from, which can move a barrier by several tenths of an eV.", "HSE06's edges on r²SCAN+rVV10's line-up": 2.9}]}, {"quantity": "the electron barrier at the top electrode, with the polarisation pointing away from it, in eV", "methods_and_checks": ["Each is a shorted, periodic stack at 0 K, relaxed in r²SCAN+rVV10 in VASP from one domain, with interfaces that the learned potential PET-MAD proposed. The other methods are single points on that structure. The electrodes are strained onto the film, by amounts and in cells that can differ between members. An alloy is one ordered arrangement. A stack with an electrode of pure Fe, Co or Ni has collinear spin, and any other has no spin, even if it's magnetic. A barrier is the distance from the Fermi level to the film's band edge, extrapolated to its outermost cations along the straight line of the electrostatic potential at its middle's atoms, whose slope is the field. In a polar (001) fluorite that line is fitted with a tail from each face, which falls to 31% a plane, so its field is the one that the middle would have without the faces' distortions. These ideal interfaces miss our marks against measured ones, which are rough, oxidised and full of defects. Our 52 barriers with HSE06's edges are a mean of 0.6 eV (28%) off, counting three that we couldn't calculate as wholly wrong, and their changes between electrodes 0.47 eV (94%), with 71% of signs right. In GaN the Fermi level always came out too near the valence band, by up to 1.2 eV. In our own tests, HSE06 in the whole stack differed from its edges alone by a mean of 0.15 eV, and by up to 0.7 (25%). An electrode twice as thick moved two stacks' barriers by up to 0.07 eV (3%), and Quantum ESPRESSO matched VASP's PBEsol barriers to a mean of 0.01 eV (under 1%). Faces of nearly the same energy can have very different barriers, and the search can miss a lower one. Between HfO₂, Hf₀.₅Zr₀.₅O₂ and ZrO₂ on one electrode, beyond the usual shift between those films, 30% of the barriers differed by over 0.25 eV (14% of their mean), and the worst by 2.5 eV, which can reverse the change on switching. So such a difference may come from the face that was found, and not from the film or electrode."], "members": [{"member": "1 O removed for each outermost cation", "r²SCAN+rVV10": 1.41, "PBEsol": 1.19, "LDA": 1.14, "RPBE": 1.25, "TASK": 1.7}, {"member": "1/2 O removed for each outermost cation", "r²SCAN+rVV10": 1.43, "PBEsol": 1.2, "LDA": 1.15, "RPBE": 1.25, "TASK": 1.75}, {"member": "no change", "r²SCAN+rVV10": 1.63, "PBEsol": 1.38, "LDA": 1.34, "RPBE": 1.44, "TASK": 1.96}, {"member": "1/2 O added for each outermost cation", "r²SCAN+rVV10": 2.12, "PBEsol": 1.8, "LDA": 1.76, "RPBE": 1.86, "TASK": 2.52}, {"member": "1 O added for each outermost cation", "note": "The film is reconstructed at the face that the polarisation points away from, which can move a barrier by several tenths of an eV.", "r²SCAN+rVV10": 2.49, "PBEsol": 2.1, "LDA": 2.07, "RPBE": 2.17, "TASK": 2.96}], "agreement": {"all methods": {"on_each_member's_sign": {"agree": 5, "disagree": 0}, "on_each_pair's_order": {"agree": 9, "disagree": 0}}, "PBEsol against r²SCAN+rVV10": {"on_each_member's_sign": {"agree": 5, "disagree": 0}, "on_each_pair's_order": {"agree": 9, "disagree": 0}, "mean_difference": -0.282, "mean_absolute_difference_as_percent_of_the_mean_size": 15.5, "mean_absolute_difference_in_changes_between_members_as_percent_of_their_mean_size": 15.1}, "LDA against r²SCAN+rVV10": {"on_each_member's_sign": {"agree": 5, "disagree": 0}, "on_each_pair's_order": {"agree": 9, "disagree": 0}, "mean_difference": -0.324, "mean_absolute_difference_as_percent_of_the_mean_size": 17.8, "mean_absolute_difference_in_changes_between_members_as_percent_of_their_mean_size": 13.3}, "RPBE against r²SCAN+rVV10": {"on_each_member's_sign": {"agree": 5, "disagree": 0}, "on_each_pair's_order": {"agree": 9, "disagree": 0}, "mean_difference": -0.222, "mean_absolute_difference_as_percent_of_the_mean_size": 12.2, "mean_absolute_difference_in_changes_between_members_as_percent_of_their_mean_size": 14.0}, "TASK against r²SCAN+rVV10": {"on_each_member's_sign": {"agree": 5, "disagree": 0}, "on_each_pair's_order": {"agree": 9, "disagree": 0}, "mean_difference": 0.362, "mean_absolute_difference_as_percent_of_the_mean_size": 19.9, "mean_absolute_difference_in_changes_between_members_as_percent_of_their_mean_size": 15.4}}}, {"quantity": "the upward polarisation in the film's middle, as a share of the bulk's at the same strain, after relaxing from the upward state", "methods_and_checks": ["Each is a shorted, periodic stack at 0 K, relaxed in r²SCAN+rVV10 in VASP from one domain, with interfaces that the learned potential PET-MAD proposed. The other methods are single points on that structure. The electrodes are strained onto the film, by amounts and in cells that can differ between members. An alloy is one ordered arrangement. A stack with an electrode of pure Fe, Co or Ni has collinear spin, and any other has no spin, even if it's magnetic. The barriers' changes on switching also miss our mark. Eight are a mean of 0.7 eV (130%) from measured ones, which is worse than guessing no change. SrRuO₃'s screening length on BaTiO₃ is 2.1 and 3.4 times two measured ones. An electrode twice as thick moved two stacks' changes by 0.05 eV (14 and 10%). Faces of nearly the same energy can have very different barriers, and the search can miss a lower one. Between HfO₂, Hf₀.₅Zr₀.₅O₂ and ZrO₂ on one electrode, beyond the usual shift between those films, 30% of the barriers differed by over 0.25 eV (14% of their mean), and the worst by 2.5 eV, which can reverse the change on switching. So such a difference may come from the face that was found, and not from the film or electrode."], "members": [{"member": "1 O removed for each outermost cation", "r²SCAN+rVV10": 0.84}, {"member": "1/2 O removed for each outermost cation", "r²SCAN+rVV10": 0.93}, {"member": "no change", "r²SCAN+rVV10": 1.12}, {"member": "1/2 O added for each outermost cation", "r²SCAN+rVV10": 1.24}, {"member": "1 O added for each outermost cation", "note": "The film is reconstructed at the face that the polarisation points away from, which can move a barrier by several tenths of an eV.", "r²SCAN+rVV10": 1.18}]}, {"quantity": "the downward polarisation in the film's middle, as a share of the bulk's at the same strain, after relaxing from the downward state", "methods_and_checks": ["Each is a shorted, periodic stack at 0 K, relaxed in r²SCAN+rVV10 in VASP from one domain, with interfaces that the learned potential PET-MAD proposed. The other methods are single points on that structure. The electrodes are strained onto the film, by amounts and in cells that can differ between members. An alloy is one ordered arrangement. A stack with an electrode of pure Fe, Co or Ni has collinear spin, and any other has no spin, even if it's magnetic. The barriers' changes on switching also miss our mark. Eight are a mean of 0.7 eV (130%) from measured ones, which is worse than guessing no change. SrRuO₃'s screening length on BaTiO₃ is 2.1 and 3.4 times two measured ones. An electrode twice as thick moved two stacks' changes by 0.05 eV (14 and 10%). Faces of nearly the same energy can have very different barriers, and the search can miss a lower one. Between HfO₂, Hf₀.₅Zr₀.₅O₂ and ZrO₂ on one electrode, beyond the usual shift between those films, 30% of the barriers differed by over 0.25 eV (14% of their mean), and the worst by 2.5 eV, which can reverse the change on switching. So such a difference may come from the face that was found, and not from the film or electrode."], "members": [{"member": "1 O removed for each outermost cation", "r²SCAN+rVV10": 1.2}, {"member": "1/2 O removed for each outermost cation", "r²SCAN+rVV10": 1.18}, {"member": "1/2 O added for each outermost cation", "r²SCAN+rVV10": 0.91}, {"member": "1 O added for each outermost cation", "note": "The film is reconstructed at the face that the polarisation points away from, which can move a barrier by several tenths of an eV.", "r²SCAN+rVV10": 0.73}]}, {"quantity": "the top electrode's electron barrier with the polarisation pointing away from it, less that with it pointing towards it, in eV", "methods_and_checks": ["Each is a shorted, periodic stack at 0 K, relaxed in r²SCAN+rVV10 in VASP from one domain, with interfaces that the learned potential PET-MAD proposed. The other methods are single points on that structure. The electrodes are strained onto the film, by amounts and in cells that can differ between members. An alloy is one ordered arrangement. A stack with an electrode of pure Fe, Co or Ni has collinear spin, and any other has no spin, even if it's magnetic. A barrier is the distance from the Fermi level to the film's band edge, extrapolated to its outermost cations along the straight line of the electrostatic potential at its middle's atoms, whose slope is the field. In a polar (001) fluorite that line is fitted with a tail from each face, which falls to 31% a plane, so its field is the one that the middle would have without the faces' distortions. A cubic electrode on a perovskite starts from one registry in both polarities, and otherwise each polarity has its own lowest interfaces. A change in their bonding can outweigh the imperfect screening, and reverse the sign. The barriers' changes on switching also miss our mark. Eight are a mean of 0.7 eV (130%) from measured ones, which is worse than guessing no change. SrRuO₃'s screening length on BaTiO₃ is 2.1 and 3.4 times two measured ones. An electrode twice as thick moved two stacks' changes by 0.05 eV (14 and 10%). Faces of nearly the same energy can have very different barriers, and the search can miss a lower one. Between HfO₂, Hf₀.₅Zr₀.₅O₂ and ZrO₂ on one electrode, beyond the usual shift between those films, 30% of the barriers differed by over 0.25 eV (14% of their mean), and the worst by 2.5 eV, which can reverse the change on switching. So such a difference may come from the face that was found, and not from the film or electrode."], "members": [{"member": "1 O removed for each outermost cation", "r²SCAN+rVV10": 0.22, "PBEsol": 0.18, "LDA": 0.17, "RPBE": 0.19, "TASK": 0.3}, {"member": "1/2 O removed for each outermost cation", "r²SCAN+rVV10": 0.01, "PBEsol": 0.0, "LDA": 0.0, "RPBE": -0.01, "TASK": 0.01}, {"member": "no change", "r²SCAN+rVV10": -0.23, "PBEsol": -0.19, "LDA": -0.2, "RPBE": -0.2, "TASK": -0.24}, {"member": "1/2 O added for each outermost cation", "r²SCAN+rVV10": -0.1, "PBEsol": -0.1, "LDA": -0.1, "RPBE": -0.1, "TASK": -0.1}, {"member": "1 O added for each outermost cation", "note": "The film is reconstructed at the face that the polarisation points away from, which can move a barrier by several tenths of an eV."}]}, {"quantity": "the top electrode's effective screening length, in Å", "methods_and_checks": ["Each is a shorted, periodic stack at 0 K, relaxed in r²SCAN+rVV10 in VASP from one domain, with interfaces that the learned potential PET-MAD proposed. The other methods are single points on that structure. The electrodes are strained onto the film, by amounts and in cells that can differ between members. An alloy is one ordered arrangement. A stack with an electrode of pure Fe, Co or Ni has collinear spin, and any other has no spin, even if it's magnetic. A barrier is the distance from the Fermi level to the film's band edge, extrapolated to its outermost cations along the straight line of the electrostatic potential at its middle's atoms, whose slope is the field. In a polar (001) fluorite that line is fitted with a tail from each face, which falls to 31% a plane, so its field is the one that the middle would have without the faces' distortions. The effective screening length is ε₀ times the barrier's change on switching, over the displacement field's. A cubic electrode on a perovskite starts from one registry in both polarities, and otherwise each polarity has its own lowest interfaces. A change in their bonding can outweigh the imperfect screening, and reverse the sign. The barriers' changes on switching also miss our mark. Eight are a mean of 0.7 eV (130%) from measured ones, which is worse than guessing no change. SrRuO₃'s screening length on BaTiO₃ is 2.1 and 3.4 times two measured ones. An electrode twice as thick moved two stacks' changes by 0.05 eV (14 and 10%). Faces of nearly the same energy can have very different barriers, and the search can miss a lower one. Between HfO₂, Hf₀.₅Zr₀.₅O₂ and ZrO₂ on one electrode, beyond the usual shift between those films, 30% of the barriers differed by over 0.25 eV (14% of their mean), and the worst by 2.5 eV, which can reverse the change on switching. So such a difference may come from the face that was found, and not from the film or electrode."], "members": [{"member": "1 O removed for each outermost cation", "r²SCAN+rVV10": 0.03}, {"member": "1/2 O removed for each outermost cation", "r²SCAN+rVV10": 0.001}, {"member": "no change", "r²SCAN+rVV10": -0.028}, {"member": "1/2 O added for each outermost cation", "r²SCAN+rVV10": -0.013}, {"member": "1 O added for each outermost cation", "note": "The film is reconstructed at the face that the polarisation points away from, which can move a barrier by several tenths of an eV."}]}, {"quantity": "the built-in voltage, as the top's electron barrier less the bottom's at no displacement field, in V", "methods_and_checks": ["Each is a shorted, periodic stack at 0 K, relaxed in r²SCAN+rVV10 in VASP from one domain, with interfaces that the learned potential PET-MAD proposed. The other methods are single points on that structure. The electrodes are strained onto the film, by amounts and in cells that can differ between members. An alloy is one ordered arrangement. A stack with an electrode of pure Fe, Co or Ni has collinear spin, and any other has no spin, even if it's magnetic. A barrier is the distance from the Fermi level to the film's band edge, extrapolated to its outermost cations along the straight line of the electrostatic potential at its middle's atoms, whose slope is the field. In a polar (001) fluorite that line is fitted with a tail from each face, which falls to 31% a plane, so its field is the one that the middle would have without the faces' distortions. The four built-in voltages that we checked against measurements were a mean of 1.3 V (about 190%) off, and two had the wrong sign. Faces of nearly the same energy can have very different barriers, and the search can miss a lower one. Between HfO₂, Hf₀.₅Zr₀.₅O₂ and ZrO₂ on one electrode, beyond the usual shift between those films, 30% of the barriers differed by over 0.25 eV (14% of their mean), and the worst by 2.5 eV, which can reverse the change on switching. So such a difference may come from the face that was found, and not from the film or electrode."], "members": [{"member": "1 O removed for each outermost cation", "r²SCAN+rVV10": -0.35, "PBEsol": -0.3, "LDA": -0.3, "RPBE": -0.3, "TASK": -0.44}, {"member": "1/2 O removed for each outermost cation", "r²SCAN+rVV10": -0.25, "PBEsol": -0.22, "LDA": -0.23, "RPBE": -0.22}, {"member": "1/2 O added for each outermost cation", "LDA": 0.3, "RPBE": 0.3, "TASK": 0.4}, {"member": "1 O added for each outermost cation", "note": "The film is reconstructed at the face that the polarisation points away from, which can move a barrier by several tenths of an eV.", "r²SCAN+rVV10": 0.54, "PBEsol": 0.43, "LDA": 0.45, "RPBE": 0.45, "TASK": 0.66}]}, {"quantity": "the energy polarised upwards less downwards, in J/m²", "methods_and_checks": ["Each is a shorted, periodic stack at 0 K, relaxed in r²SCAN+rVV10 in VASP from one domain, with interfaces that the learned potential PET-MAD proposed. The other methods are single points on that structure. The electrodes are strained onto the film, by amounts and in cells that can differ between members. An alloy is one ordered arrangement. A stack with an electrode of pure Fe, Co or Ni has collinear spin, and any other has no spin, even if it's magnetic. These energies have no measured values to be checked against. Faces of nearly the same energy can have very different barriers, and the search can miss a lower one. Between HfO₂, Hf₀.₅Zr₀.₅O₂ and ZrO₂ on one electrode, beyond the usual shift between those films, 30% of the barriers differed by over 0.25 eV (14% of their mean), and the worst by 2.5 eV, which can reverse the change on switching. So such a difference may come from the face that was found, and not from the film or electrode."], "members": [{"member": "1 O removed for each outermost cation", "PBEsol": 0.26, "RPBE": 0.22}, {"member": "1/2 O removed for each outermost cation", "r²SCAN+rVV10": -0.11, "PBEsol": -0.11, "LDA": -0.1, "RPBE": -0.16}, {"member": "1/2 O added for each outermost cation", "r²SCAN+rVV10": -0.56, "PBEsol": -0.53, "LDA": -0.54, "RPBE": -0.5}, {"member": "1 O added for each outermost cation", "note": "The film is reconstructed at the face that the polarisation points away from, which can move a barrier by several tenths of an eV.", "r²SCAN+rVV10": -0.52, "PBEsol": -0.39, "LDA": -0.43, "RPBE": -0.35}]}, {"quantity": "the energy of the change, with the film polarised upwards, in eV for each atom or OH added, removed or replaced, against the gases' molecules", "methods_and_checks": ["Each is a shorted, periodic stack at 0 K, relaxed in r²SCAN+rVV10 in VASP from one domain, with interfaces that the learned potential PET-MAD proposed. The other methods are single points on that structure. The electrodes are strained onto the film, by amounts and in cells that can differ between members. An alloy is one ordered arrangement. A stack with an electrode of pure Fe, Co or Ni has collinear spin, and any other has no spin, even if it's magnetic. These energies have no measured values to be checked against. Faces of nearly the same energy can have very different barriers, and the search can miss a lower one. Between HfO₂, Hf₀.₅Zr₀.₅O₂ and ZrO₂ on one electrode, beyond the usual shift between those films, 30% of the barriers differed by over 0.25 eV (14% of their mean), and the worst by 2.5 eV, which can reverse the change on switching. So such a difference may come from the face that was found, and not from the film or electrode."], "members": [{"member": "1 O removed for each outermost cation", "r²SCAN+rVV10": 4.34, "PBEsol": 4.0, "LDA": 4.47, "RPBE": 3.48}, {"member": "1/2 O removed for each outermost cation", "r²SCAN+rVV10": 3.81, "PBEsol": 3.47, "LDA": 3.91, "RPBE": 3.02}, {"member": "1/2 O added for each outermost cation", "r²SCAN+rVV10": -3.33, "PBEsol": -3.07, "LDA": -3.48, "RPBE": -2.6}, {"member": "1 O added for each outermost cation", "note": "The film is reconstructed at the face that the polarisation points away from, which can move a barrier by several tenths of an eV.", "r²SCAN+rVV10": -2.72, "PBEsol": -2.53, "LDA": -2.93, "RPBE": -2.1}], "agreement": {"all methods": {"on_each_member's_sign": {"agree": 4, "disagree": 0}, "on_each_pair's_order": {"agree": 6, "disagree": 0}}, "PBEsol against r²SCAN+rVV10": {"on_each_member's_sign": {"agree": 4, "disagree": 0}, "on_each_pair's_order": {"agree": 6, "disagree": 0}, "mean_difference": -0.0575, "mean_absolute_difference_as_percent_of_the_mean_size": 8.0, "mean_absolute_difference_in_changes_between_members_as_percent_of_their_mean_size": 7.9}, "LDA against r²SCAN+rVV10": {"on_each_member's_sign": {"agree": 4, "disagree": 0}, "on_each_pair's_order": {"agree": 6, "disagree": 0}, "mean_difference": -0.0325, "mean_absolute_difference_as_percent_of_the_mean_size": 4.2, "mean_absolute_difference_in_changes_between_members_as_percent_of_their_mean_size": 4.3}, "RPBE against r²SCAN+rVV10": {"on_each_member's_sign": {"agree": 4, "disagree": 0}, "on_each_pair's_order": {"agree": 6, "disagree": 0}, "mean_difference": -0.075, "mean_absolute_difference_as_percent_of_the_mean_size": 21.1, "mean_absolute_difference_in_changes_between_members_as_percent_of_their_mean_size": 20.9}}}, {"quantity": "the energy of the change, with the film polarised downwards, in eV for each atom or OH added, removed or replaced, against the gases' molecules", "methods_and_checks": ["Each is a shorted, periodic stack at 0 K, relaxed in r²SCAN+rVV10 in VASP from one domain, with interfaces that the learned potential PET-MAD proposed. The other methods are single points on that structure. The electrodes are strained onto the film, by amounts and in cells that can differ between members. An alloy is one ordered arrangement. A stack with an electrode of pure Fe, Co or Ni has collinear spin, and any other has no spin, even if it's magnetic. These energies have no measured values to be checked against. Faces of nearly the same energy can have very different barriers, and the search can miss a lower one. Between HfO₂, Hf₀.₅Zr₀.₅O₂ and ZrO₂ on one electrode, beyond the usual shift between those films, 30% of the barriers differed by over 0.25 eV (14% of their mean), and the worst by 2.5 eV, which can reverse the change on switching. So such a difference may come from the face that was found, and not from the film or electrode."], "members": [{"member": "1 O removed for each outermost cation", "r²SCAN+rVV10": 4.15, "PBEsol": 3.81, "LDA": 4.27, "RPBE": 3.33}, {"member": "1/2 O removed for each outermost cation", "r²SCAN+rVV10": 3.97, "PBEsol": 3.63, "LDA": 4.05, "RPBE": 3.24}, {"member": "1/2 O added for each outermost cation", "r²SCAN+rVV10": -2.53, "PBEsol": -2.31, "LDA": -2.71, "RPBE": -1.89}, {"member": "1 O added for each outermost cation", "note": "The film is reconstructed at the face that the polarisation points away from, which can move a barrier by several tenths of an eV.", "r²SCAN+rVV10": -2.35, "PBEsol": -2.25, "LDA": -2.63, "RPBE": -1.85}], "agreement": {"all methods": {"on_each_member's_sign": {"agree": 4, "disagree": 0}, "on_each_pair's_order": {"agree": 5, "disagree": 0}}, "PBEsol against r²SCAN+rVV10": {"on_each_member's_sign": {"agree": 4, "disagree": 0}, "on_each_pair's_order": {"agree": 6, "disagree": 0}, "mean_difference": -0.09, "mean_absolute_difference_as_percent_of_the_mean_size": 7.7, "mean_absolute_difference_in_changes_between_members_as_percent_of_their_mean_size": 8.0}, "LDA against r²SCAN+rVV10": {"on_each_member's_sign": {"agree": 4, "disagree": 0}, "on_each_pair's_order": {"agree": 6, "disagree": 0}, "mean_difference": -0.065, "mean_absolute_difference_as_percent_of_the_mean_size": 5.1, "mean_absolute_difference_in_changes_between_members_as_percent_of_their_mean_size": 5.5}, "RPBE against r²SCAN+rVV10": {"on_each_member's_sign": {"agree": 4, "disagree": 0}, "on_each_pair's_order": {"agree": 5, "disagree": 0}, "mean_difference": -0.103, "mean_absolute_difference_as_percent_of_the_mean_size": 20.7, "mean_absolute_difference_in_changes_between_members_as_percent_of_their_mean_size": 21.3}}}]}